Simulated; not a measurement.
{"formula": "ErMo6Se8", "space_group": "R-3", "property": "Bader charges", "method": {"name": "r²SCAN, with Bader's analysis of the density", "program": "our DFT code", "known_error": "In our tests on ten compounds of lanthanides with 4f in the core, our DFT code's charge on the lanthanide was 0.03 to 0.08 e higher than VASP's, and no other element's differed by more."}, "notes": ["A Bader charge is not an oxidation state: in a salt it's usually smaller, and in an alloy it also counts how the atoms share the space.", "Our own script averages the atoms' charges, and gives any maximum of the density on a bond between two like atoms of a non-metal or metalloid to those atoms.", "Electrons between the atoms, as in an electride, count as an atom's unless the density has a maximum there.", "The remaining notes are on the crystal's structure and ground state.", "Er is calculated as trivalent, with its 4f electrons held in the core, so their moment and levels are left out. Its PAW file is pslibrary's, regenerated with an added f projector that was set by agreement with VASP."], "values": {"mean_charges_e": {"Er": 1.94, "Mo": 0.82, "Se": -0.85}, "mean_basin_volumes_Å3": {"Er": 16.6, "Mo": 14.1, "Se": 25.6}}, "structure": {"cell": {"a": 9.497, "c": 11.773}, "sites": [["Er", "3a", 0, 0, 0], ["Mo", "18f", 0.0179, 0.1698, 0.4059], ["Se", "6c", 0, 0, 0.2357], ["Se", "18f", 0.0064, 0.6262, 0.7483]], "relaxed_in": "r²SCAN", "starting_structure": "a calculated one from the Materials Project"}, "ground_state": {"method": "r²SCAN", "program": "our DFT code", "energy_above_hull_meV_per_atom": 22, "magnetic_order_without_4f_moments": "none"}, "notes_on_the_results": {"notes": ["The remaining notes are on the crystal's structure and ground state.", "The ground state's Fermi level lies about 0.2 eV below a gap of about 1.0 eV, with 1 hole between them for every 15 atoms."]}, "run_times": {"this_property": ["Our DFT code, r²SCAN single point with Bader charges (15 atoms, 320 k-points): 18 s on 16 vCPUs (AMD EPYC)."]}}